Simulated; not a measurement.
{"formula": "KMgP3O9", "space_group": "P-6c2", "property": "point defect", "of": {"defect": "O vacancy", "site": ["O", "12l", 0.0741, 0.4115, 0.12]}, "method": {"name": "HSE06 supercell at one k-point, with the atoms held where r²SCAN left them after a search in PBEsol, and corrected for its size", "program": "VASP 6.6.1, with our DFT code for the band gap and the permittivities, and pydefect 0.10.1 for the correction", "known_error": "Seven anion vacancies' levels were 0.5 eV from measured ones on average."}, "notes": ["Only the nearest neighbours are listed, so longer bonds may be left out.", "The remaining notes are on the crystal's structure and ground state.", "A real form can lie above another if it is made at high pressure or temperature. DFT can also misrank two forms, as r²SCAN puts rutile above anatase, and hcp Co above bcc.", "The gap in r²SCAN is typically 20 to 30% too narrow, by our tests."], "caution": "Some of these results are doubtful; see the notes after them.", "structure": {"cell": {"a": 6.623, "c": 9.822}, "sites": [["K", "2a", 0, 0, 0], ["Mg", "2c", "1/3", "2/3", 0], ["P", "6k", 0.4416, 0.049, 0.25], ["O", "6k", 0.4275, 0.2839, 0.25], ["O", "12l", 0.0741, 0.4115, 0.12]], "relaxed_in": "r²SCAN", "starting_structure": "a measured one from the Crystallography Open Database"}, "values": {"host_band_gap_eV": 7.01, "stable_charges": [2, 1, 0], "further_charges_may_be_stable": true, "transition_levels": [{"charges": "+2/+1", "above_valence_band_eV": 1.5, "below_conduction_band_eV": 5.51}, {"charges": "+1/0", "above_valence_band_eV": 1.62, "below_conduction_band_eV": 5.4}]}, "ground_state": {"method": "r²SCAN", "program": "our DFT code", "energy_above_hull_meV_per_atom": 6, "magnetic_order": "none"}, "notes_on_the_results": {"notes": ["Charges from +2 to 0 were calculated, in a supercell of 84 atoms whose images lie 9.8 Å apart. There, at one mean-value k-point, away from Γ, VASP relaxed seven defect structures with PBEsol, and then, with r²SCAN, the best at each charge that the defect held. A relaxation stops, often at its first step in the second functional, once it is predicted to gain under 4 meV more in the first or 8 meV in the second, and that gain is counted. One that runs out of steps may have up to 50 meV left. The size correction (after Kumagai and Oba) uses a static permittivity of 4.9 to 5.3 by axis. Of two sites it is on the one that is lowest at a charge of +2, by 2.02 eV in PBEsol. Its other charges were started only there, and on another site its levels may differ.", "VASP then ran HSE06 on three of the defect's structures and on the perfect cell, with the atoms held. Those are the states that were stable in r²SCAN or might become so, and the hybrid hasn't tested any other charge. The valence-band top is the perfect cell's highest level, moved by r²SCAN's step from its k-point to the true top, and the gap of 7.0 eV is HSE06's by our DFT code.", "As the Fermi level rises through the gap, the defect's charge goes from +2 to +1, then 0. (+2/+1) lies 1.50 eV above the valence-band top and 5.51 eV below the conduction-band bottom. (+1/0) lies 1.62 eV above the valence-band top and 5.40 eV below the conduction-band bottom. No negative state was found to be stable in the gap.", "Counting from the valence-band top, the study from r²SCAN's energies, in the same gap, has (+2/+1) at 1.34 eV; (+1/0) at 1.72 eV.", "At a charge of +2, one O atom nearby moves 2.0 Å, to lie between two empty sites, and then has 1 P at 1.46 Å, while one other O atom moves 1.8 Å towards the site. At a charge of +1, with one unpaired electron and 70% of the atoms' spin on one P and one O, its nearest P (at first 1.49 Å away) moves about 0.15 Å outwards. At a charge of 0, its nearest P (at first 1.49 Å away) moves about 0.2 Å inwards.", "No run was made at a negative charge, since the search stops where PBEsol shows no level of the defect's own for more electrons, so such a state isn't ruled out.", "The charge +1 is stable by only 0.06 eV, which is within this method's error, so it may not be stable at all. HSE06 often makes so wide a gap too narrow, by a few tenths of an eV or, in the widest, by over 2 eV, so levels may lie further from one edge or both than is given, and one just inside the true gap may be missed.", "The remaining notes are on the crystal's structure and ground state.", "The crystal lies 6 meV per atom above another structure of this formula, one from our own calculations in space group R3."]}, "run_times": {"this_property": ["Our DFT code, r²SCAN single point (28 atoms, 48 k-points): 18 s on 4 vCPUs (AMD EPYC).", "Our DFT code, HSE06 single point with band energies (28 atoms, 18 k-points, bands at 1 k-point): 48 s on 16 vCPUs (AMD EPYC).", "Our DFT code, r²SCAN single point with band energies (28 atoms, 75 k-points, bands at 4 k-points): 18 s on 4 vCPUs (AMD EPYC).", "Our DFT code, r²SCAN DFPT Γ-point phonons, permittivity and Born charges with their ground state (28 atoms, 48 k-points, further k-points of its own for the field's response): 70 s on 16 vCPUs (AMD EPYC).", "pydefect, finite-size charge corrections, 9 runs: 2 to 4 s each on 4 vCPUs, summing to 23 s.", "Its runs, timed or not, include those on the perfect crystal, and the semilocal search for the defect's structures."]}}